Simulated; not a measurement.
{"formula": "Nd4Cu2O7", "space_group": "C2/m", "property": "effective masses", "method": {"name": "r²SCAN without spin–orbit coupling or phonons, as the bare bands' conductivity masses, averaged over each edge's carriers at 300 K", "program": "Our DFT code and BoltzTraP2 26.3.1"}, "notes": ["A carrier's mass is the harmonic mean over directions.", "The distance to the next band is the least at one k-point, among the states within 0.1 eV of the edge.", "Real 4f levels, which are left out, can lie within the gap, and then take the place of a band edge.", "Values are capped at 50 mₑ. A heavier mass is only rough, and the interpolation's noise can make it far too light.", "Coordinates of k are in the reciprocal axes of the conventional cell.", "The remaining notes are on the crystal's structure and ground state.", "Nd is calculated as trivalent, with its 4f electrons held in the core, so their moment and levels are left out. Its PAW file is pslibrary's, regenerated with an added f projector that was set by agreement with VASP.", "r²SCAN binds monovalent Cu in oxides too weakly against divalent Cu and the metal, by about 0.1 eV for each Cu atom in our test against measurement. So it makes Cu₂O unstable against CuO and Cu, though the real one is stable.", "r²SCAN puts Cu's and Ag's filled d levels too high, so such a compound's gap is typically 0.8 to 1.5 eV too narrow, and can close."], "caution": "Some of these results are doubtful; see the notes after them.", "values": {"electron_mass_mₑ": 0.48, "electron_masses_by_direction_mₑ": {"along b": 0.33, "along c": 0.51, "normal to the bc plane": 0.74}, "electron_density_of_states_mass_mₑ": 0.5, "effective_density_of_conduction_states_at_300_K_per_cm3": 8.7e+18, "conduction_bottom_at": "Γ", "distance_to_the_next_conduction_band_eV": 1.04, "hole_mass_mₑ": 3.2, "hole_masses_by_direction_mₑ": {"along c": 1.6, "along b": 3.4, "normal to the bc plane": "over 50"}, "hole_density_of_states_mass_mₑ": 6.6, "effective_density_of_valence_states_at_300_K_per_cm3": 4.2e+20, "valence_top_at": "zone-boundary point k = (0.5, 0.5, −0.5)", "distance_to_the_next_valence_band_eV": 0.2}, "structure": {"cell": {"a": 12.765, "b": 3.772, "c": 8.484, "beta": 109.48}, "sites": [["Nd", "4i", 0.3421, 0, 0.6812], ["Nd", "4i", 0.3573, 0, 0.1667], ["Cu", "2a", 0, 0, 0], ["Cu", "2c", 0, 0, 0.5], ["O", "2b", 0, 0.5, 0], ["O", "4i", 0.0093, 0, 0.292], ["O", "4i", 0.2534, 0, 0.8805], ["O", "4i", 0.2747, 0, 0.3846]], "relaxed_in": "r²SCAN", "starting_structure": "a calculated one from the Materials Project"}, "ground_state": {"method": "r²SCAN", "program": "our DFT code", "energy_above_hull_meV_per_atom": 38, "magnetic_order_without_4f_moments": "none"}, "notes_on_the_results": {"notes": ["Holes, whose edge lies at the zone-boundary point k = (0.5, 0.5, −0.5): 1.61 mₑ along c, 3.38 along b and 130 normal to the bc plane, with a harmonic mean of 3.24. Their density-of-states mass, with all bands and valleys, is 6.56 mₑ. At the edge's own wavevector, the next band lies 0.31 eV lower. Among the states within 0.1 eV of the edge, that vertical distance falls to about 0.20 eV."], "on_the_method": {"known_error": "We have no test on bands as narrow as its holes', whose masses depend strongly on the functional, and whose real carriers often hop as small polarons."}}, "run_times": {"this_property": ["Our DFT code, r²SCAN single point with band energies, 5 runs (13 atoms, 60 k-points): from 5 s (bands at 86 k-points) to 16 s (bands at 299 k-points) on 16 vCPUs (AMD EPYC), summing to 58 s.", "Our DFT code, r²SCAN single point with band energies (13 atoms, 60 k-points, bands at 1 k-point): 8 s on 4 vCPUs (AMD EPYC).", "BoltzTraP2, band interpolation and Boltzmann transport (13 atoms, 4 bands, 604 irreducible k-points): 6 s on 4 vCPUs (AMD EPYC).", "Together these used 16 vCPU-minutes."]}}